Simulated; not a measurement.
{"formula": "Ta4CoSi", "space_group": "P4/mcc", "property": "relaxed structure and formation energy", "method": {"name": "r²SCAN", "program": "our DFT code", "known_error": "On alloys and other crystals with few anions or none in our tests, it missed measured formation enthalpies by 0.05 eV per atom and volumes by 1.5% on average. Its competing phases and elements may have used any of our builds. Put on one zero, their energies agreed within 0.13 meV per atom in nine of ten, but about one magnetic run in fifty ended in another state."}, "notes": ["A learned potential took the relaxation's first steps, and DFT finished it. No distortion of lower symmetry was looked for, except any that an order of spins or orbitals brings, so the crystal may be unstable against one.", "The values with spin–orbit coupling rest on a further run, with no atom moved. All the others leave it out. In our tests on six compounds, our DFT code and VASP differed by 0.01 eV per atom on average in the coupling's effect on the formation energy.", "The hull is built from a list of measured and predicted phases of these elements, in the same method. Most of those were relaxed by a learned potential and then loosely by DFT, which in a few left the potential's cell as it was.", "In our tests the cohesive energies of 22 transition metals missed by 0.4 eV per atom on average, and a compound carries its elements' errors in proportion.", "The states at the Fermi level are averaged over about 0.1 eV.", "The formation energy is relative to bcc Ta, ferromagnetic fcc Co (lower in r²SCAN than its usual form) and diamond Si.", "r²SCAN puts the magnetic metals Cr, Fe and Co too low in energy beside many of their compounds, so one that has been made can seem unstable, most of all where that element is among its competing phases. In our tests, the formation energies of CoSb, Co₂P, Zr₂Co, HfCo₂, FeGe, FeSi and Cr₃Si lay about 0.1 to 0.2 eV per atom above measured ones, but those of Pt's alloys with Cr or Fe (CrPt₃, FePt, FePt₃ and Fe₃Pt) lay about as far below."], "structure": {"cell": {"a": 6.172, "c": 4.97}, "sites": [["Ta", "8m", 0.1518, 0.3307, 0], ["Co", "2a", 0, 0, 0.25], ["Si", "2c", 0.5, 0.5, 0.25]], "relaxed_in": "r²SCAN", "before_relaxation": {"source": "a calculated one, made by putting other elements into a structure from the Materials Project or the Crystallography Open Database and relaxing it with the learned potential PET-OMat", "space_group": "P4/mcc", "cell": {"a": 6.188, "c": 5.004}, "sites": [["Ta", "8m", 0.153, 0.3327, 0], ["Co", "2a", 0, 0, 0.25], ["Si", "2c", 0.5, 0.5, 0.25]]}}, "values": {"formation_energy_eV_per_atom": -0.407, "energy_above_hull_meV_per_atom": 25, "cohesive_energy_eV_per_atom": 7.28, "band_gap_eV": 0.0, "states_at_fermi_level_per_eV_per_atom": 0.71, "unenhanced_sommerfeld_coefficient_mJ_per_K2_per_mol_of_atoms": 1.67, "density_g_per_cm3": 14.22, "volume_Å3_per_atom": 15.78, "magnetic_order": "none", "formation_energy_with_spin_orbit_eV_per_atom": -0.419, "band_gap_with_spin_orbit_eV": 0.0, "states_at_fermi_level_with_spin_orbit_per_eV_per_atom": 0.68, "dimensions_of_bonding": 3, "is_polar": false, "nearest_neighbours_Å": {"Co–Co": 2.49, "Si–Si": 2.49, "Ta–Co": 2.57}, "neighbours": {"Ta": "2 Co at 2.57 Å, 2 Si at 2.69 Å and 11 Ta at 2.81 to 3.38 Å", "Co": "2 Co at 2.49 Å and 8 Ta at 2.57 Å", "Si": "2 Si at 2.49 Å and 8 Ta at 2.69 Å"}, "lowest_mixture_of_other_formulas": [{"formula": "Ta2Co", "space_group": "I4/mcm", "share_of_atoms": 0.5, "formation_energy_eV_per_atom": -0.18, "structure_is_from": "the Materials Project"}, {"formula": "Ta2Si", "space_group": "I4/mcm", "share_of_atoms": 0.5, "formation_energy_eV_per_atom": -0.611, "structure_is_from": "the Materials Project"}], "energy_above_that_mixture_meV_per_atom": -11}, "notes_on_the_results": {"notes": ["The crystal lies 25 meV per atom above another structure of this formula, one from OQMD in space group I422. That structure has a formation energy of −0.432 eV per atom and 15.7 Å³ per atom, and is listed with 6 atoms in its primitive cell. On its own mesh of k-points, that structure's gap is zero in r²SCAN.", "The relaxed crystal is itself among the listed phases, one built by analogy.", "No lower state came from starting with parallel or opposed spins."]}, "run_times": {"relaxation_and_ground_state": ["Our DFT code, r²SCAN single point, 13 runs: from 7 s (12 atoms, 200 k-points, light settings) to 69 s (24 atoms, 96 k-points, spin-polarised, light settings) on 4 vCPUs, summing to 5.0 min.", "Our DFT code, r²SCAN relaxation (12 atoms, 180 k-points, 5 steps): 19 s on 4 vCPUs (Intel Xeon 6975P-C).", "Our DFT code, r²SCAN single point with band energies (12 atoms, 250 k-points, bands at 138 k-points): 17 s on 4 vCPUs (AMD EPYC 9R45).", "Our DFT code, r²SCAN single point with density of states (12 atoms, 108 k-points, 864-point k-mesh for the density of states): 49 s on 4 vCPUs (AMD EPYC 7R43).", "Our DFT code, r²SCAN+SOC single point with density of states (12 atoms, 108 k-points, 864-point k-mesh for the density of states): 67 s on 4 vCPUs (Intel Xeon 6975P-C).", "Together these used 30 vCPU-minutes."]}}